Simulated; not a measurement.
{"formula": "ZnIrNbO6", "space_group": "P4_2nm", "property": "electric field gradients and quadrupole couplings", "method": {"name": "r²SCAN", "program": "dft", "known_error": "These runs use the DFT code's usual PAW data, as the ground state did."}, "notes": ["The gradients are for atoms at rest. Vzz is the tensor's principal value of largest size. A coupling is the size of eQVzz/h, for the isotope's tabulated quadrupole moment Q (Stone, IAEA, INDC(NDS)-0833, 2021). A site's number counts its element's sites in the structure's order.", "Spin–orbit coupling is left out, which can move the gradients at and beside Ir. In our tests it moved some heavy elements' by next to nothing, and Bi's in Bi₂Se₃ by over half.", "The gradients are those of the magnetic state, whose order, uneven filling of the orbitals or slight distortion can give a site a gradient or an asymmetry that the structure's symmetry forbids. Where it makes a site's atoms differ, the largest is given. An NQR line leaves out the hyperfine field of that order, which would split it.", "The gradient at Ir depends on how its open d shell is filled, which spin–orbit coupling, left out here, can change. In our tests on four salts of Fe with nearly degenerate d orbitals, the splittings were mostly 1.6 to 3 times too large.", "The remaining notes are on the crystal's structure and ground state.", "The magnetic orders were compared without spin–orbit coupling, which is strong on Ir, and can change which is lowest.", "r²SCAN can choose the wrong magnetic order, or give one to a crystal that really has none."], "caution": "The crystal's structure or ground state is in some doubt; see the notes after the results.", "structure": {"cell": {"a": 4.645, "c": 9.29}, "sites": [["Zn", "2a", 0, 0, 0], ["Ir", "2a", 0, 0, 0.3327], ["Nb", "2a", 0, 0, 0.6648], ["O", "4c", 0.1903, 0.1903, 0.4998], ["O", "4c", 0.1995, 0.1995, 0.1752], ["O", "4c", 0.2097, 0.2097, 0.8238]], "relaxed_in": "r²SCAN", "starting_structure": "a calculated one from the Alexandria database"}, "values": {"sites": {"Zn": {"Vzz_1e21_V_per_m2": -3.54, "asymmetry": 0.74, "isotope": "67Zn", "quadrupole_coupling_size_MHz": 10.4, "highest_NQR_line_MHz": 2.88}, "Ir": {"Vzz_1e21_V_per_m2": 21.2, "asymmetry": 0.14, "Vzz_axis": "at right angles to c (towards a neighbouring O)", "isotope": "191Ir", "quadrupole_coupling_size_MHz": 419, "highest_NQR_line_MHz": 210}, "Nb": {"Vzz_1e21_V_per_m2": 6.85, "asymmetry": 0.65, "isotope": "93Nb", "quadrupole_coupling_size_MHz": 53.0, "highest_NQR_line_MHz": 8.52}, "O1": {"Vzz_1e21_V_per_m2": 7.72, "asymmetry": 0.14, "isotope": "17O", "quadrupole_coupling_size_MHz": 4.78, "highest_NQR_line_MHz": 1.43}, "O2": {"Vzz_1e21_V_per_m2": 7.11, "asymmetry": 0.32, "isotope": "17O", "quadrupole_coupling_size_MHz": 4.4, "highest_NQR_line_MHz": 1.29}, "O3": {"Vzz_1e21_V_per_m2": 6.83, "asymmetry": 0.53, "isotope": "17O", "quadrupole_coupling_size_MHz": 4.23, "highest_NQR_line_MHz": 1.21}}}, "ground_state": {"method": "r²SCAN", "program": "dft", "energy_above_hull_meV_per_atom": 80, "magnetic_order": "antiferromagnetic"}, "notes_on_the_results": {"notes": ["Among the atoms of Ir, Vzz lies along 2 different directions.", "By Löwdin's projections in the DFT code, Ir's d orbitals hold 6.73 electrons, and dxy + dx²−y² − (dxz + dyz)/2 − dz² is +0.49, with z along the axis of Vzz. These counts move charge from anions to cations, so they compare only between sites with like neighbours, and to about 0.03 electron. A positive imbalance makes Vzz more positive, but uneven p orbitals, which aren't counted, often outweigh it.", "The gradient at Ir is less sure than the known error says.", "The remaining notes are on the crystal's structure and ground state.", "Without a U, the gap in r²SCAN of a compound with moments on an open d shell can be several times too narrow.", "By the formula's charges, its Ir has four 5d electrons, and in an octahedron spin–orbit coupling usually leaves such an ion with no moment (J = 0). So the real crystal may well have no moments on Ir, and no order of them. In our tests K₂OsBr₆ and Ba₂YIrO₆ kept their moments even with the coupling, though both are really non-magnetic (Warzanowski et al., doi:10.1103/PhysRevB.108.125120, 2023; and Hammerath et al., arXiv:1707.06027, 2017).", "We don't give the band gap with spin–orbit coupling, which is in doubt."]}, "run_times": {"this_property": ["r²SCAN single point with electric field gradients (36 atoms, 243 k-points, spin-polarised): 2.1 min on 16 vCPUs (Intel Xeon).", "r²SCAN single point (36 atoms, 243 k-points, spin-polarised): 66 s on 16 vCPUs (AMD EPYC).", "Together these used 51 vCPU-minutes."]}}